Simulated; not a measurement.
{"formula": "InN", "space_group": "P6_3mc", "property": "surface energy and work function", "of": {"face": "(1 1 -2 0)", "termination": "InN, with InN at 1.77 Å beneath it as cut"}, "method": {"name": "r²SCAN on a slab", "program": "dft", "known_error": "In our r²SCAN tests, work functions were 0.2 eV too low on average and up to 0.7 (37 faces of 16 crystals), and five elements' mean surface energies within 21% of measurement; compounds' are untested."}, "notes": ["The surface stress is rough: in our test on one face of a metal, it went from 0.8 to 1.9 N/m with the mesh and the thickness.", "The cut breaks 11.4 In–N (2.16 Å) bonds per nm², for the two new faces together.", "The slab is bare and stoichiometric. A learned potential (PET-OMat) chose its cut and starting positions, from which r²SCAN relaxed it. A reconstruction may have been missed, and no other thickness was tried."], "caution": "Some of these results are doubtful; see the notes after them.", "values": {"surface_energy_J_per_m2": 1.53, "work_function_eV": null, "tensile_surface_stress_averaged_over_directions_N_per_m": -0.4, "outer_atoms_move_out_from_slab_middle_A": {"In": -0.19, "N": 0.03}}, "structure": {"cell": {"a": 3.548, "c": 5.722}, "sites": [["In", "2b", "1/3", "2/3", 0], ["N", "2b", "1/3", "2/3", 0.3794]], "relaxed_in": "r²SCAN", "starting_structure": "a measured one from the Crystallography Open Database", "slab": {"atoms": 28, "thickness_A": 12.4, "surface_cell": {"a": 5.72, "b": 6.14, "gamma": 90.0}}}, "ground_state": {"method": "r²SCAN", "program": "dft", "energy_above_hull_meV_per_atom": 0, "magnetic_order": "none"}, "notes_on_the_results": {"notes": ["The crystal has next to no gap, but the slab has one of 0.47 eV, and its Fermi level is taken at the middle of that. So its levels are unreliable, and aren't given as values.", "The remaining notes are on the crystal's structure and ground state.", "In r²SCAN, a gap as narrow as this crystal's is often half the real one, or less."]}, "run_times": {"this_property": ["The learned potential PET-OMat, first guess at the structure, which DFT may not use (4 atoms): 15 s on 4 vCPUs (Intel Xeon).", "The learned potential PET-OMat, screening and relaxations of candidate slabs, 3 runs (at most 112 atoms): from 24 s (1 face) to 3.0 min (12 faces) on 16 vCPUs, summing to 3.9 min.", "r²SCAN relaxation in a fixed cell, 3 runs (cell with vacuum): from 27 s (12 atoms, 121 k-points, 4 steps) to 98 s (28 atoms, 42 k-points, 4 steps) on 16 vCPUs (AMD EPYC), summing to 2.8 min.", "r²SCAN single point, 2 runs (cell with vacuum): 23 s (20 atoms, 160 k-points) and 44 s (28 atoms, 90 k-points) on 16 vCPUs (AMD EPYC).", "r²SCAN single point, 4 runs: from 7 s (4 atoms, 3,072 k-points) to 37 s (4 atoms, 3,520 k-points) on 4 vCPUs (AMD EPYC), summing to 88 s.", "r²SCAN single point with band energies, 2 runs (cell with vacuum): 61 s (20 atoms, 160 k-points, bands at 37 k-points) and 61 s (28 atoms, 90 k-points, bands at 22 k-points) on 16 vCPUs (AMD EPYC).", "Together these used 2.7 vCPU-hours.", "These runs were for 3 cuts of its faces together."]}}